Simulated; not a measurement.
{"material": "amorphous Ta₄₈Hf₂₆La₁₅Nb₁₁ oxide", "nominal_atomic_percent": {"Hf": 8.07, "La": 4.66, "Nb": 3.42, "O": 68.94, "Ta": 14.91}, "how_its_cells_were_made": "The learned potential PET-MAD-S 1.6 cooled 6 melts of about 100 atoms (starting temperature 4400 to 4500 K) at 97 to 99 K/ps, with its pressure corrected to DFT's, to 45% of their starting temperature, and then to 300 K in a few ps. VASP, in r²SCAN+rVV10 without spin, then relaxed each glass's atoms and volume at 0 K. Springs kept the hot anions from pairing. So fast a quench leaves more disorder than a real glass has, and the composition may really crystallise or unmix.", "cell": "Number 1 of 6. One cell's values scatter about the glass's.", "atoms_in_the_cell": {"Hf": 8, "La": 5, "Nb": 4, "O": 71, "Ta": 15}, "structure": {"method": "A learned potential's quench, last relaxed in r²SCAN+rVV10 by our DFT code.", "cubic_cell_side_angstrom": 11.104, "positions_angstrom": {"Hf": [[7.73, 9.25, 3.35], [8.91, 8.8, 0.47], [8.05, 0.07, 9.04], [4.78, 4.62, 10.31], [2.45, 5.03, 1.88], [6.77, 10.65, 6.06], [8.57, 1.49, 4.3], [2.86, 10.52, 6.87]], "La": [[9.43, 5.32, 0.33], [10.07, 9.1, 6.55], [5.24, 10.3, 0.67], [1.49, 7.44, 10.11], [5.82, 3.75, 5.65]], "Nb": [[0.2, 11.02, 1.9], [5.8, 6.2, 2.29], [2.82, 8.29, 2.24], [7.83, 3.96, 8.8]], "O": [[10.56, 7.55, 0.54], [8.17, 10.1, 7.37], [2.77, 5.35, 10.82], [8.3, 2.0, 8.18], [6.1, 0.37, 8.17], [7.48, 5.39, 2.03], [9.26, 6.7, 6.61], [0.98, 4.04, 0.85], [2.18, 4.34, 3.68], [3.58, 4.21, 6.51], [5.77, 8.86, 10.01], [1.58, 0.75, 2.85], [10.18, 0.54, 8.86], [8.14, 0.96, 2.4], [8.91, 3.19, 10.38], [7.6, 5.56, 4.73], [1.7, 1.84, 10.83], [3.42, 8.61, 7.3], [4.74, 10.52, 5.86], [2.34, 6.26, 8.31], [6.19, 10.6, 3.91], [7.4, 0.74, 10.81], [10.48, 0.82, 3.58], [7.12, 1.46, 5.74], [5.35, 6.37, 0.43], [4.79, 1.07, 2.14], [10.22, 5.71, 3.0], [10.73, 8.11, 4.53], [5.88, 3.14, 8.94], [1.33, 2.6, 5.5], [4.28, 0.69, 10.33], [11.06, 7.61, 8.29], [7.31, 8.43, 5.38], [9.46, 3.33, 4.63], [2.62, 6.43, 5.56], [1.37, 6.78, 2.08], [5.23, 4.69, 3.43], [1.8, 10.68, 8.72], [0.9, 10.55, 6.11], [0.52, 5.07, 6.54], [5.39, 6.37, 6.2], [9.89, 9.72, 2.23], [3.74, 6.62, 2.52], [4.84, 6.17, 8.93], [9.65, 3.93, 7.59], [7.23, 4.79, 7.24], [3.84, 9.76, 2.89], [7.32, 9.63, 1.42], [9.0, 9.66, 9.89], [1.12, 9.18, 2.56], [3.42, 3.29, 9.49], [10.22, 1.27, 6.03], [0.67, 2.51, 8.7], [3.52, 1.21, 7.49], [2.75, 0.3, 4.95], [7.89, 7.23, 10.97], [0.82, 10.27, 0.13], [6.85, 5.0, 10.13], [7.12, 3.06, 3.61], [9.16, 3.45, 1.89], [4.22, 3.91, 1.25], [7.12, 7.45, 8.05], [4.69, 2.13, 4.27], [6.15, 7.81, 3.02], [8.97, 5.64, 9.1], [8.78, 7.68, 2.56], [8.55, 10.52, 4.78], [6.64, 2.85, 1.01], [10.28, 1.03, 0.64], [0.34, 5.1, 9.56], [3.16, 8.58, 0.5]], "Ta": [[10.71, 7.67, 2.77], [4.74, 1.57, 8.83], [5.47, 2.89, 2.44], [1.62, 3.73, 10.18], [4.43, 0.24, 3.97], [8.75, 4.58, 3.47], [2.05, 4.53, 5.55], [10.18, 2.15, 7.67], [0.88, 0.95, 4.81], [3.64, 6.76, 7.13], [7.27, 6.76, 6.25], [10.46, 5.86, 7.86], [8.44, 1.94, 0.83], [6.4, 7.18, 9.76], [0.76, 0.52, 9.92]]}}, "density": {"method": "The volume that VASP's r²SCAN+rVV10 gave after the learned potential's quench.", "known_error": "It was 4% from the measured density (root mean square) in 45 oxide glasses and dense films.", "g_per_cm3": 7.69}, "thermal_conductivity": {"method": "Calculated by the harmonic theory of Allen and Feldman, in r²SCAN+rVV10 without spin, by our plane-wave PAW DFT code. That relaxed the cell's atoms again at its volume, to 0.003 eV/Å, and found its force constants by perturbation theory, at 500 eV and Γ. They were interpolated to 4×4×4 wavevectors, with the long-ranged forces of the Born charges. A mode's diffusivity sums its couplings to the others by the heat flux, and we gave that sum's delta function a Gaussian's standard deviation of 1 meV, which is four spacings of the lower half of the modes. The modes have Bose–Einstein statistics, and the structure is frozen at every temperature. Anharmonicity, the long free paths of sound waves, any electrons' heat and a film's interfaces are left out.", "known_error": "It usually reads low, and it failed its check on films. For about 55 bulk oxide glasses at room temperature, it gave a median 0.8 of the measured value, and 0.65 to 1.1 for eight in ten. About a quarter of those were measured as diffusivities, which we multiplied by our own heat capacities. For 19 oxide and nitride films the median was 0.8 too, but that range was 0.5 to 1.6, and it predicted the changes between one laboratory's films no better than assuming none. In–Zn and In–Ga–Zn oxides read 0.45 to 0.75, and no oxide of Hf or Zr could be checked. Other temperatures are nearly unchecked, and the cold values can be much lower still, as Si₃N₄'s was at 100 K.", "at_300_k_w_per_m_k": 0.707, "along_x_y_and_z_at_300_k_w_per_m_k": [0.742, 0.673, 0.707], "by_temperature_w_per_m_k": {"100 K": 0.362, "150 K": 0.491, "200 K": 0.586, "250 K": 0.656, "300 K": 0.707, "400 K": 0.773, "500 K": 0.81, "600 K": 0.833}}, "dielectric_response": {"method": "Perturbation theory in r²SCAN+rVV10 by our DFT code, on a shifted 2×2×2 mesh, with the ions' part from the harmonic modes at Γ. One soft mode can dominate that part in a cell.", "known_error": "These weren't themselves checked against measurements. In 356 oxide cells both constants were a median 2% above those of a method in VASP, whose static constant erred by about 25% against measured oxides. That one was 1.6 to 1.8 times too high for five of nine films with much La or Zr, and only 0.4 to 0.6 of the four highest measured constants, those of Nb₂O₅, SrTa₂O₆, LaLuO₃ and a bismuth borate.", "electronic_dielectric_constant": 4.45, "static_dielectric_constant": 20.7, "mean_born_charges_e": {"Hf": 5.18, "La": 4.46, "Nb": 5.78, "O": -2.49, "Ta": 5.99}}, "run_times": ["r²SCAN+rVV10 relaxation, perturbation theory with a field and Allen–Feldman sums in our DFT code (103 atoms): 713 s on 16 vCPUs (AMD EPYC)."]}